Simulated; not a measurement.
{"formula": "C16H30CrO4P2", "space_group": "P-1", "property": "refractive index and optical absorption", "method": {"name": "r²SCAN+rVV10 by independent particles, moved to HSE06's gap, without excitons, local fields, phonons or spin–orbit coupling", "program": "dft", "known_error": "In our tests on three crystals of molecules or rare-gas atoms the refractive index was 6 to 9% too high, partly because their relaxed cells are denser than the measured ones."}, "notes": ["The onsets rest on HSE06's gap, which is too narrow in such crystals, and leave out excitons, which lower a real edge and so take back much of that error, or reverse it. In our two tests, that gap lay 0.3 and 0.4 eV above the measured edge of absorption.", "Coordinates of k are in the reciprocal axes of the conventional cell.", "The remaining notes are on the crystal's structure and ground state.", "In a crystal of molecules, the gap in r²SCAN+rVV10 was typically 35 to 45% narrower than by G₀W₀ in our tests."], "structure": {"cell": {"a": 7.323, "b": 7.515, "c": 9.07, "alpha": 108.55, "beta": 96.24, "gamma": 91.55}, "sites": [["Cr", "1a", 0, 0, 0], ["H", "2i", 0.0139, 0.2243, 0.4014], ["H", "2i", 0.0844, 0.7525, 0.2812], ["H", "2i", 0.1063, 0.404, 0.3436], ["H", "2i", 0.122, 0.9456, 0.4568], ["H", "2i", 0.2174, 0.4611, 0.6245], ["H", "2i", 0.2619, 0.7549, 0.4307], ["H", "2i", 0.3032, 0.237, 0.583], ["H", "2i", 0.3024, 0.39, 0.0479], ["H", "2i", 0.3502, 0.5167, 0.2488], ["H", "2i", 0.3859, 0.8342, 0.2049], ["H", "2i", 0.4069, 0.4077, 0.5175], ["H", "2i", 0.4412, 0.0106, 0.3861], ["H", "2i", 0.4948, 0.1304, 0.0913], ["H", "2i", 0.4697, 0.527, 0.869], ["H", "2i", 0.4648, 0.7445, 0.7082], ["C", "2i", 0.081, 0.7576, 0.9533], ["C", "2i", 0.1436, 0.2851, 0.3832], ["C", "2i", 0.1548, 0.0492, 0.8663], ["C", "2i", 0.1901, 0.8423, 0.3699], ["C", "2i", 0.2752, 0.3506, 0.5348], ["C", "2i", 0.3259, 0.9377, 0.2984], ["C", "2i", 0.4022, 0.4125, 0.1514], ["C", "2i", 0.4353, 0.2306, 0.1872], ["P", "2i", 0.2251, 0.1106, 0.2138], ["O", "2i", 0.1311, 0.6067, 0.9212], ["O", "2i", 0.251, 0.0768, 0.7815]], "relaxed_in": "r²SCAN+rVV10", "starting_structure": "a measured one from the Crystallography Open Database"}, "values": {"refractive_index_at_long_wavelengths": 1.78, "electronic_permittivity": 3.16, "refractive_index_at_589_nm": 1.83, "refractive_index_at_589_nm_by_polarisation": {"at 46° from a": 1.71, "at 6° from b": 1.87, "at 44° from a": 1.89}, "birefringence_at_long_wavelengths": 0.14, "birefringence_at_589_nm": 0.173, "abbe_number": 21, "onset_of_direct_absorption_at_1_per_μm_eV": 4.37, "onset_above_band_gap_eV": 0.0, "onset_of_direct_absorption_at_10_per_μm_eV": 4.41, "direct_absorption_at_589_nm_per_μm": 0, "efficiency_of_an_ideal_solar_cell_0.5_μm_thick_by_direct_absorption_percent": 0.0}, "ground_state": {"method": "r²SCAN+rVV10", "program": "dft", "energy_above_hull_meV_per_atom": 162, "magnetic_order": "none"}, "notes_on_the_results": {"notes": ["Every transition is moved up by 0.86 eV, which makes the least direct gap 4.37 eV, as in HSE06. That is also its band gap.", "The transition across r²SCAN+rVV10's least direct gap, at the zone-boundary point k = (0, 0, 0.5), is weak: its Kane energy 2|p|²/m is 0.31 eV, as a mean over polarisations. The first transition at that point whose mean Kane energy is 1 eV or more lies 0.84 eV higher. But absorption is strong just above that gap, so the transition across the least direct gap doesn't describe the edge.", "Some polarisation reaches 1 per μm at 4.37 eV, and at 4.46 eV all of them do, a spread of 0.10 eV. The first polarisation lies at 31° from b and the last at 47° from a, 89° apart.", "Up to 11 eV, the mean ε₂, smoothed by 0.1 eV, has 5 peaks, of which the lowest in energy and the most prominent are 4.3 at 4.7 eV, 5.6 at 5.2 eV, 2.8 at 7.5 eV and 4.1 at 10.4 eV.", "The remaining notes are on the crystal's structure and ground state.", "Its volume ends 6% smaller than in the measured structure from which it began. The calculation leaves out thermal and zero-point expansion."]}, "run_times": {"this_property": ["HSE06 single point with band energies (53 atoms, 12 k-points, bands at 8 k-points): 34 s on 16 vCPUs (AMD EPYC).", "r²SCAN+rVV10 single point with independent-particle optics (53 atoms, 36 k-points, 18-point k-mesh for the optics, 196 bands, k·p interpolation between the k-points): 29 s on 16 vCPUs (AMD EPYC).", "r²SCAN+rVV10 single point with independent-particle optics (53 atoms, 36 k-points, 1 k-point for the optics, 83 empty bands): 27 s on 16 vCPUs (AMD EPYC).", "Together these used 24 vCPU-minutes."]}}